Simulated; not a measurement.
{"material": "CuPd(110) on Ta₂O₅(100) (B-type pentoxide structure)", "family": "metal films on oxides and halides", "design": {"metal": "CuPd(110)", "substrate": "Ta2O5(100)"}, "interface": "CuPd(110) on Ta₂O₅(100) (B-type pentoxide structure)", "metal_structure": "caesium chloride", "model": "A clean film on a clean face, at 0 K. It is strained to a common cell with at least six of its atoms to a layer, and never to a smaller one or a multiple of that, even where the two lattices match, so it usually meets the face at many different sites. The work of adhesion is the work to part them, or twice the metal's surface energy if that is less. The contact angle follows from it by the Young–Dupré equation.", "method": "r²SCAN+rVV10 with PAW at 450 eV, in the DFT code. The learned potential PET-MAD searched for the face's reconstruction and the film's placing, and DFT relaxed the lowest that it found, with the ceramic's lower half held and the film's outer layers rigid. There is no dipole correction. Each material's crystal and surface energy, and an insulator's band edges, were calculated once beforehand, and aren't among this design's timed runs.", "check_against_measurements": {"summary": "The work of adhesion was compared with published wetting, mostly read at second hand (Harding 1970, Ogino 1973, Li 1992, Gladkikh 2015, and others). Nearly all is of liquid drops, whose works were divided by 0.78, the median ratio of the liquids' measured tensions to the calculated surface energies. On 46 pairs, changes were 0.73 J/m² off, against 0.84 for predicting none, but changes of substrate alone were no better than predicting none, and Fe, Co and Ni on silica came out about 1 J/m² too low. So the least change is supported only for a change of metal. A single contact angle, fitted to all pairs, does better, at 0.60. Pairs that reacted in the laboratory were left out, though some are allowed here, such as Ti on MgO. The angle was not scored, and the height and the barrier are unchecked. Three pairs that were found later, on Y₂O₃ and BaTiO₃, were missed by 0.4 to 0.6 J/m², and leave those figures nearly as they are. Only 16 of the listed crystals were compared, so the rest are unchecked, as are films of Sb, Bi and compounds.", "properties": {"work of adhesion": {"bar": "missed, with an error in a change of 0.73 J/m² where at most 0.45 was allowed, and 73% of signs right where 80% were needed", "least_change_taken_as_resolved": "0.8 J/m²"}}, "failed": {"a work of adhesion's change between two substrates": "an error in a change of 0.68 J/m², against a bar of 0.45 and 0.60 for predicting no change"}}, "warnings": ["A barrier below about 1 eV may be no barrier at all, since r²SCAN's Fermi level stops near its own conduction edge, which lies up to 0.8 eV below HSE06's.", "There is no Hubbard U, and no spin unless the metal is a magnet, so electrons that pass to the oxide's cations are poorly described.", "The film is perfectly ordered, and none of its elements is let gather at a face. Its contact angle is only formal."], "work_of_adhesion_J_per_m2": 1.07, "work_to_part_J_per_m2": 1.07, "work_to_part_before_sides_relax_J_per_m2": 1.25, "work_to_part_by_PET_MAD_J_per_m2": 0.65, "given_back_as_sides_relax_J_per_m2": {"film": 0.03, "ceramic": 0.16}, "contact_angle_degrees": 117, "metal_surface_energy_J_per_m2": 1.95, "ceramic_surface_energy_mean_of_both_faces_J_per_m2": 1.26, "first_layer_above_highest_ceramic_atom_angstrom": 2.03, "first_layer_to_nearest_ceramic_atom": {"Cu–O": {"least_angstrom": 2.04, "mean_angstrom": 2.56, "film_atoms": 9, "film_atoms_near_the_least": 4, "near_means_within_angstrom": 0.35}, "Cu–Ta": {"least_angstrom": 3.02, "mean_angstrom": 3.19, "film_atoms": 9, "film_atoms_near_the_least": 8, "near_means_within_angstrom": 0.35}, "Pd–O": {"least_angstrom": 2.19, "mean_angstrom": 2.58, "film_atoms": 9, "film_atoms_near_the_least": 4, "near_means_within_angstrom": 0.35}, "Pd–Ta": {"least_angstrom": 2.85, "mean_angstrom": 3.17, "film_atoms": 9, "film_atoms_near_the_least": 5, "near_means_within_angstrom": 0.35}}, "in_the_top_angstrom_of_a_cell_of_the_bare_face": "4 O and 2 Ta", "area_angstrom2": 106.8, "film_principal_strains": [-0.0018, -0.044], "angle_as_laid_between_film_shortest_in_plane_bond_and_face_shortest_repeat_degrees": 29.6, "k_mesh": [3, 3, 1], "electron_barrier_with_HSE06_edges_eV": 0.9, "ceramic_HSE06_gap_on_its_mesh_eV": 4.79, "barrier_range_over_the_middle_atoms_eV": 0.17, "barrier_definition": "The bulk's HSE06 conduction edge, lined up on the electrostatic potential at the slab's middle atoms, less the slab's r²SCAN+rVV10 Fermi level. The range is the span of those atoms' line-ups. That span is between single sites of a thin, relaxed slab, and isn't the mean's error. In 173 test designs the innermost atoms alone moved the mean by at most about 0.25 eV.", "bulk_HSE06_and_r2SCAN_edges_seconds_on_16_CPUs": 100, "crystals": ["Ta₂O₅ is indexed in C2/c, with a = 12.782 Å, b = 4.846 Å, c = 5.512 Å, β = 104.2°, as DFT relaxed it. It started from the Crystallography Open Database's entry 1528678, of Nb2O5, which PET-MAD relaxed first.", "CuPd is indexed in Pm-3m, with a = 2.966 Å, as DFT relaxed it. It started from the Crystallography Open Database's entry 9008813, which PET-MAD relaxed first."], "structure_relaxed_by_PET_MAD": {"cell_angstrom": [[-9.691, 0.0, 0.0], [-4.846, -11.024, 0.0], [0.0, 0.0, 30.862]], "elements": ["O", "O", "O", "O", "O", "O", "O", "O", "Ta", "Ta", "Ta", "Ta", "Ta", "Ta", "Ta", "Ta", "O", "O", "O", "O", "O", "O", "O", "O", "O", "O", "O", "O", "O", "O", "O", "O", "O", "O", "O", "O", "O", "O", "O", "O", "Ta", "Ta", "Ta", "Ta", "Ta", "Ta", "Ta", "Ta", "O", "O", "O", "O", "O", "O", "O", "O", "O", "O", "O", "O", "O", "O", "O", "O", "Ta", "Ta", "Ta", "Ta", "Ta", "Ta", "Ta", "Ta", "O", "O", "O", "O", "O", "O", "O", "O", "O", "O", "O", "O", "O", "O", "O", "O", "O", "O", "O", "O", "O", "O", "O", "O", "Ta", "Ta", "Ta", "Ta", "Ta", "Ta", "Ta", "Ta", "O", "O", "O", "O", "O", "O", "O", "O", "Pd", "Pd", "Pd", "Pd", "Pd", "Pd", "Pd", "Pd", "Pd", "Cu", "Cu", "Cu", "Cu", "Cu", "Cu", "Cu", "Cu", "Cu", "Pd", "Pd", "Pd", "Pd", "Pd", "Pd", "Pd", "Pd", "Pd", "Cu", "Cu", "Cu", "Cu", "Cu", "Cu", "Cu", "Cu", "Cu", "Pd", "Pd", "Pd", "Pd", "Pd", "Pd", "Pd", "Pd", "Pd", "Cu", "Cu", "Cu", "Cu", "Cu", "Cu", "Cu", "Cu", "Cu", "Pd", "Pd", "Pd", "Pd", "Pd", "Pd", "Pd", "Pd", "Pd", "Cu", "Cu", "Cu", "Cu", "Cu", "Cu", "Cu", "Cu", "Cu"], "positions_angstrom": [[-9.545, -5.083, 5.5], [-4.699, -5.083, 5.5], [-9.545, -10.595, 5.5], [-4.699, -10.595, 5.5], [-4.989, -2.327, 5.5], [-9.835, -2.327, 5.5], [-4.989, -7.839, 5.5], [-9.835, -7.839, 5.5], [-8.612, -1.079, 6.303], [-3.766, -1.079, 6.303], [-8.612, -6.591, 6.303], [-3.766, -6.591, 6.303], [-5.924, -3.836, 6.302], [-10.769, -3.836, 6.302], [-5.924, -9.348, 6.302], [-10.769, -9.348, 6.302], [-7.401, -2.585, 6.341], [-2.555, -2.585, 6.341], [-7.401, -8.098, 6.341], [-12.247, -8.098, 6.341], [-11.979, -10.855, 6.339], [-7.133, -10.855, 6.339], [-7.133, -5.342, 6.339], [-11.979, -5.342, 6.339], [-9.205, -0.983, 8.094], [-4.359, -0.983, 8.094], [-9.205, -6.495, 8.094], [-4.359, -6.495, 8.094], [-5.333, -3.739, 8.094], [-10.179, -3.739, 8.094], [-5.333, -9.252, 8.094], [-10.179, -9.252, 8.094], [-6.991, -1.868, 9.439], [-2.145, -1.868, 9.439], [-6.991, -7.38, 9.439], [-11.836, -7.38, 9.439], [-7.547, -4.624, 9.439], [-2.701, -4.624, 9.439], [-7.547, -10.136, 9.439], [-12.393, -10.136, 9.439], [-6.042, -3.396, 9.828], [-10.888, -3.396, 9.828], [-6.042, -8.908, 9.828], [-10.888, -8.908, 9.828], [-8.495, -0.64, 9.827], [-3.649, -0.64, 9.827], [-8.495, -6.152, 9.827], [-3.649, -6.152, 9.827], [-5.196, -5.192, 10.637], [-10.042, -5.192, 10.637], [-5.196, -10.705, 10.637], [-10.042, -10.705, 10.637], [-9.341, -2.436, 10.637], [-4.496, -2.436, 10.637], [-9.341, -7.949, 10.637], [-4.496, -7.949, 10.637], [-6.921, -3.514, 11.771], [-2.075, -3.512, 11.772], [-6.922, -9.027, 11.774], [-11.766, -9.02, 11.774], [-7.617, -0.755, 11.767], [-2.771, -0.753, 11.774], [-7.616, -6.267, 11.772], [-2.771, -6.268, 11.775], [-6.061, -5.325, 12.538], [-10.904, -5.326, 12.534], [-6.06, -10.835, 12.545], [-10.908, -10.838, 12.53], [-8.479, -2.569, 12.533], [-3.633, -2.566, 12.533], [-8.48, -8.084, 12.532], [-3.626, -8.075, 12.555], [-5.134, -1.335, 12.964], [-9.971, -1.334, 12.966], [-5.126, -6.844, 12.968], [-9.976, -6.848, 12.965], [-9.409, -4.09, 12.967], [-4.565, -4.087, 12.966], [-9.41, -9.605, 12.968], [-4.564, -9.597, 12.963], [-7.762, -2.2, 14.3], [-2.936, -2.19, 14.306], [-7.775, -7.714, 14.302], [-12.635, -7.725, 14.344], [-6.762, -4.958, 14.313], [-11.614, -4.968, 14.303], [-6.742, -10.474, 14.326], [-11.634, -10.46, 14.293], [-9.499, -0.51, 15.987], [-4.647, -0.464, 15.952], [-9.461, -5.987, 15.993], [-4.599, -5.975, 15.968], [-5.066, -3.234, 15.999], [-9.879, -3.258, 15.966], [-5.069, -8.742, 16.02], [-9.951, -8.718, 15.97], [-8.38, -2.071, 16.059], [-3.563, -2.058, 16.062], [-8.399, -7.589, 16.057], [-3.55, -7.574, 16.115], [-6.137, -4.836, 16.072], [-10.982, -4.822, 16.056], [-6.142, -10.335, 16.099], [-11.002, -10.323, 16.044], [-7.469, -3.639, 16.913], [-2.62, -3.622, 16.843], [-7.544, -9.184, 16.858], [-12.351, -9.183, 16.945], [-7.057, -0.872, 16.855], [-2.244, -0.875, 16.916], [-7.025, -6.422, 16.852], [-11.862, -6.396, 16.924], [-19.361, -13.309, 19.028], [-17.773, -9.583, 18.984], [-20.991, -17.018, 18.972], [-16.699, -14.551, 19.005], [-15.039, -10.858, 19.027], [-13.518, -7.149, 19.045], [-12.378, -12.062, 19.011], [-10.703, -8.454, 19.008], [-14.055, -15.747, 19.011], [-18.882, -15.739, 19.021], [-17.211, -12.05, 18.896], [-15.599, -8.429, 19.049], [-16.168, -17.048, 18.885], [-14.536, -13.301, 19.043], [-12.927, -9.579, 18.868], [-21.538, -14.546, 18.89], [-19.882, -10.878, 19.05], [-18.318, -7.15, 19.099], [-20.241, -15.151, 21.098], [-18.53, -11.493, 21.111], [-16.96, -7.812, 21.18], [-17.485, -16.395, 21.123], [-15.918, -12.689, 21.124], [-14.232, -9.053, 21.106], [-13.16, -13.95, 21.115], [-11.595, -10.244, 21.123], [-10.006, -6.553, 21.123], [-18.052, -13.961, 21.136], [-16.412, -10.234, 21.111], [-14.828, -6.568, 21.138], [-15.357, -15.118, 21.119], [-13.718, -11.521, 21.136], [-12.109, -7.812, 21.114], [-20.72, -12.68, 21.134], [-19.11, -9.037, 21.123], [-22.361, -16.408, 21.107], [-19.385, -13.322, 23.265], [-17.77, -9.647, 23.265], [-21.0, -16.997, 23.265], [-16.693, -14.547, 23.265], [-15.078, -10.872, 23.265], [-13.462, -7.198, 23.265], [-12.386, -12.097, 23.265], [-10.77, -8.422, 23.265], [-14.001, -15.772, 23.265], [-18.847, -15.772, 23.265], [-17.231, -12.097, 23.265], [-15.616, -8.422, 23.265], [-16.154, -16.997, 23.265], [-14.539, -13.322, 23.265], [-12.924, -9.647, 23.265], [-21.539, -14.547, 23.265], [-19.923, -10.872, 23.265], [-18.308, -7.197, 23.265], [-20.193, -15.16, 25.362], [-18.577, -11.485, 25.362], [-16.962, -7.81, 25.362], [-17.5, -16.384, 25.362], [-15.885, -12.71, 25.362], [-14.27, -9.035, 25.362], [-13.193, -13.935, 25.362], [-11.578, -10.26, 25.362], [-9.963, -6.585, 25.362], [-18.039, -13.935, 25.362], [-16.424, -10.26, 25.362], [-14.808, -6.585, 25.362], [-15.347, -15.16, 25.362], [-13.732, -11.485, 25.362], [-12.116, -7.81, 25.362], [-20.731, -12.71, 25.362], [-19.116, -9.035, 25.362], [-22.346, -16.384, 25.362]]}, "structure_relaxed_by_DFT": {"cell_angstrom": [[-9.691, 0.0, 0.0], [-4.846, -11.024, 0.0], [0.0, 0.0, 30.862]], "elements": ["O", "O", "O", "O", "O", "O", "O", "O", "Ta", "Ta", "Ta", "Ta", "Ta", "Ta", "Ta", "Ta", "O", "O", "O", "O", "O", "O", "O", "O", "O", "O", "O", "O", "O", "O", "O", "O", "O", "O", "O", "O", "O", "O", "O", "O", "Ta", "Ta", "Ta", "Ta", "Ta", "Ta", "Ta", "Ta", "O", "O", "O", "O", "O", "O", "O", "O", "O", "O", "O", "O", "O", "O", "O", "O", "Ta", "Ta", "Ta", "Ta", "Ta", "Ta", "Ta", "Ta", "O", "O", "O", "O", "O", "O", "O", "O", "O", "O", "O", "O", "O", "O", "O", "O", "O", "O", "O", "O", "O", "O", "O", "O", "Ta", "Ta", "Ta", "Ta", "Ta", "Ta", "Ta", "Ta", "O", "O", "O", "O", "O", "O", "O", "O", "Pd", "Pd", "Pd", "Pd", "Pd", "Pd", "Pd", "Pd", "Pd", "Cu", "Cu", "Cu", "Cu", "Cu", "Cu", "Cu", "Cu", "Cu", "Pd", "Pd", "Pd", "Pd", "Pd", "Pd", "Pd", "Pd", "Pd", "Cu", "Cu", "Cu", "Cu", "Cu", "Cu", "Cu", "Cu", "Cu", "Pd", "Pd", "Pd", "Pd", "Pd", "Pd", "Pd", "Pd", "Pd", "Cu", "Cu", "Cu", "Cu", "Cu", "Cu", "Cu", "Cu", "Cu", "Pd", "Pd", "Pd", "Pd", "Pd", "Pd", "Pd", "Pd", "Pd", "Cu", "Cu", "Cu", "Cu", "Cu", "Cu", "Cu", "Cu", "Cu"], "positions_angstrom": [[-9.545, -5.083, 5.5], [-4.699, -5.083, 5.5], [-9.545, -10.595, 5.5], [-4.699, -10.595, 5.5], [-4.989, -2.327, 5.5], [-9.835, -2.327, 5.5], [-4.989, -7.839, 5.5], [-9.835, -7.839, 5.5], [-8.612, -1.079, 6.303], [-3.766, -1.079, 6.303], [-8.612, -6.591, 6.303], [-3.766, -6.591, 6.303], [-5.924, -3.836, 6.302], [-10.769, -3.836, 6.302], [-5.924, -9.348, 6.302], [-10.769, -9.348, 6.302], [-7.401, -2.585, 6.341], [-2.555, -2.585, 6.341], [-7.401, -8.098, 6.341], [-12.247, -8.098, 6.341], [-11.979, -10.855, 6.339], [-7.133, -10.855, 6.339], [-7.133, -5.342, 6.339], [-11.979, -5.342, 6.339], [-9.205, -0.983, 8.094], [-4.359, -0.983, 8.094], [-9.205, -6.495, 8.094], [-4.359, -6.495, 8.094], [-5.333, -3.739, 8.094], [-10.179, -3.739, 8.094], [-5.333, -9.252, 8.094], [-10.179, -9.252, 8.094], [-6.991, -1.868, 9.439], [-2.145, -1.868, 9.439], [-6.991, -7.38, 9.439], [-11.836, -7.38, 9.439], [-7.547, -4.624, 9.439], [-2.701, -4.624, 9.439], [-7.547, -10.136, 9.439], [-12.393, -10.136, 9.439], [-6.042, -3.396, 9.828], [-10.888, -3.396, 9.828], [-6.042, -8.908, 9.828], [-10.888, -8.908, 9.828], [-8.495, -0.64, 9.827], [-3.649, -0.64, 9.827], [-8.495, -6.152, 9.827], [-3.649, -6.152, 9.827], [-5.196, -5.192, 10.637], [-10.042, -5.192, 10.637], [-5.196, -10.705, 10.637], [-10.042, -10.705, 10.637], [-9.341, -2.436, 10.637], [-4.496, -2.436, 10.637], [-9.341, -7.949, 10.637], [-4.496, -7.949, 10.637], [-6.922, -3.502, 11.75], [-2.075, -3.502, 11.75], [-6.921, -9.019, 11.752], [-11.765, -9.008, 11.753], [-7.617, -0.746, 11.748], [-2.772, -0.744, 11.754], [-7.618, -6.258, 11.748], [-2.771, -6.259, 11.755], [-6.072, -5.298, 12.557], [-10.914, -5.302, 12.554], [-6.074, -10.807, 12.579], [-10.919, -10.814, 12.549], [-8.468, -2.542, 12.56], [-3.619, -2.541, 12.557], [-8.47, -8.062, 12.545], [-3.612, -8.049, 12.586], [-5.129, -1.316, 12.948], [-9.966, -1.315, 12.95], [-5.121, -6.824, 12.95], [-9.971, -6.831, 12.951], [-9.412, -4.072, 12.953], [-4.572, -4.068, 12.95], [-9.411, -9.59, 12.95], [-4.57, -9.578, 12.954], [-7.754, -2.203, 14.296], [-2.921, -2.193, 14.292], [-7.75, -7.72, 14.277], [-12.626, -7.721, 14.338], [-6.78, -4.967, 14.299], [-11.622, -4.962, 14.29], [-6.75, -10.488, 14.324], [-11.638, -10.451, 14.28], [-9.481, -0.489, 15.911], [-4.627, -0.429, 15.885], [-9.431, -5.952, 15.91], [-4.571, -5.933, 15.912], [-5.096, -3.199, 15.911], [-9.901, -3.23, 15.932], [-5.098, -8.707, 15.985], [-9.977, -8.674, 15.9], [-8.395, -2.056, 16.071], [-3.582, -2.033, 16.064], [-8.406, -7.561, 16.039], [-3.575, -7.548, 16.136], [-6.126, -4.807, 16.067], [-10.974, -4.808, 16.061], [-6.128, -10.318, 16.125], [-10.985, -10.292, 16.044], [-7.49, -3.657, 16.86], [-2.664, -3.64, 16.764], [-7.582, -9.193, 16.778], [-12.386, -9.197, 16.874], [-7.025, -0.879, 16.783], [-2.228, -0.889, 16.867], [-6.988, -6.447, 16.772], [-11.82, -6.409, 16.864], [-19.362, -13.337, 18.892], [-17.782, -9.582, 18.895], [-21.014, -17.07, 18.875], [-16.72, -14.59, 18.906], [-15.039, -10.893, 18.9], [-13.536, -7.15, 18.943], [-12.395, -12.083, 18.904], [-10.706, -8.516, 18.907], [-14.073, -15.76, 18.882], [-18.917, -15.757, 18.938], [-17.212, -12.068, 18.848], [-15.58, -8.484, 18.962], [-16.165, -17.107, 18.834], [-14.559, -13.33, 18.959], [-12.954, -9.572, 18.808], [-21.54, -14.583, 18.85], [-19.871, -10.929, 18.967], [-18.369, -7.15, 19.016], [-20.24, -15.158, 21.016], [-18.535, -11.495, 21.02], [-16.965, -7.818, 21.06], [-17.493, -16.397, 21.018], [-15.918, -12.703, 21.029], [-14.237, -9.057, 21.021], [-13.164, -13.949, 21.018], [-11.601, -10.257, 21.017], [-10.008, -6.562, 21.042], [-18.058, -13.961, 21.025], [-16.41, -10.244, 20.999], [-14.834, -6.574, 21.044], [-15.353, -15.133, 21.008], [-13.728, -11.524, 21.03], [-12.109, -7.821, 20.998], [-20.717, -12.689, 21.019], [-19.119, -9.044, 21.032], [-22.368, -16.407, 20.994], [-19.387, -13.321, 23.154], [-17.772, -9.646, 23.154], [-21.002, -16.996, 23.154], [-16.695, -14.546, 23.154], [-15.08, -10.871, 23.154], [-13.464, -7.197, 23.154], [-12.388, -12.096, 23.154], [-10.772, -8.422, 23.154], [-14.003, -15.771, 23.154], [-18.848, -15.771, 23.154], [-17.233, -12.096, 23.154], [-15.618, -8.421, 23.154], [-16.156, -16.996, 23.154], [-14.541, -13.321, 23.154], [-12.926, -9.646, 23.154], [-21.541, -14.546, 23.154], [-19.925, -10.871, 23.154], [-18.31, -7.196, 23.154], [-20.194, -15.159, 25.251], [-18.579, -11.484, 25.251], [-16.964, -7.809, 25.251], [-17.502, -16.384, 25.251], [-15.887, -12.709, 25.251], [-14.272, -9.034, 25.251], [-13.195, -13.934, 25.251], [-11.58, -10.259, 25.251], [-9.965, -6.584, 25.251], [-18.041, -13.934, 25.252], [-16.426, -10.259, 25.252], [-14.81, -6.584, 25.252], [-15.349, -15.159, 25.252], [-13.734, -11.484, 25.252], [-12.118, -7.809, 25.252], [-20.733, -12.709, 25.252], [-19.118, -9.034, 25.252], [-22.348, -16.384, 25.252]]}, "run_times": ["search of a film's placings with PET-MAD (184 atoms): 241 s on 16 vCPUs (AMD EPYC).", "r²SCAN+rVV10 relaxation of a slab, 5 runs (72 to 184 atoms): 50 to 731 s each on 16 vCPUs (AMD EPYC, Intel Xeon).", "r²SCAN+rVV10 levels of a slab (184 atoms): 381 s on 16 vCPUs (AMD EPYC)."]}